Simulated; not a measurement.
{"formula": "MnGa2S4", "space_group": "P-42m", "property": "orbital make-up of the electronic states", "method": {"name": "r²SCAN, with Löwdin's projections of the states", "program": "our DFT code", "known_error": "In our tests on 61 crystals, our DFT code and VASP agreed within 0.05 eV on a centre and 1 point on a share nine times in ten, but another choice of orbitals often changes a share by 10 to 60% of itself, and typically moves a centre by 0.1 eV, or by 0.3 for an early metal's d and 0.7 for a metal's p."}, "notes": ["Our DFT code projects the states on free atoms' orbitals, made orthogonal by Löwdin's method, and our own script averages over energy, so counts and shares are approximate.", "A shell's centre is the mean energy of the middle 80% of its filled states, over all its element's atoms, and its marks are the means around their 10% and 90% points. Its count includes its share of the bonds, so a formally empty shell has one too.", "Energies are from the valence-band top, and states are counted down to −12 eV, or −17 for Ga 4s, Ga 4p and S 3p. A shell may have gaps between its marks, so its centre is a mean and needn't be a level. Weight in a distant band can pull a mark far out, and the centre too.", "The shares of the highest filled and the lowest empty state are means over any states that are degenerate with them. Those within 0.3 eV can differ, since a flatter band nearby can outweigh that state.", "The rest of the states lies in shells that aren't named, such as most elements' outer s, or in no orbital, as between the atoms. Most metals' empty p shells aren't projected on, so their neighbours' counts and shares take in part of that weight.", "The remaining notes are on the crystal's structure and ground state.", "r²SCAN can choose the wrong magnetic order, or give one to a crystal that really has none."], "caution": "The crystal's structure or ground state is in some doubt; see the notes after the results.", "values": {"filled_shells": {"Mn 3d": {"electrons_per_atom": 5.3, "centre_eV": -2.58, "lower_mark_eV": -4.0, "upper_mark_eV": -0.8}, "Ga 4s": {"electrons_per_atom": 1.0, "centre_eV": -7.95, "lower_mark_eV": -13.7, "upper_mark_eV": -4.9}, "Ga 4p": {"electrons_per_atom": 1.7, "centre_eV": null, "lower_mark_eV": null, "upper_mark_eV": -2.3}, "S 3p": {"electrons_per_atom": 4.7, "centre_eV": -2.89, "lower_mark_eV": -5.7, "upper_mark_eV": -0.9}}, "shares_within_0.3_eV_of_the_valence_band_top_percent": {"S 3p": 74, "Mn 3d": 21, "Ga 4p": 2, "the rest": 3}, "shares_within_0.3_eV_of_the_conduction_band_bottom_percent": {"Mn 3d": 42, "Ga 4s": 23, "S 3p": 15, "Ga 4p": 3, "the rest": 16}, "shares_of_the_highest_filled_state_percent": {"S 3p": 76, "Mn 3d": 20, "Ga 4p": 1, "the rest": 2}, "shares_of_the_lowest_empty_state_percent": {"Ga 4s": 36, "Mn 3d": 20, "S 3p": 14, "the rest": 29}}, "structure": {"cell": {"a": 5.189, "c": 5.627}, "sites": [["Mn", "1a", 0, 0, 0], ["Ga", "2f", 0.5, 0, 0.5], ["S", "4n", 0.2627, 0.2627, 0.2559]], "relaxed_in": "r²SCAN", "starting_structure": "a calculated one from the Alexandria database"}, "ground_state": {"method": "r²SCAN", "program": "our DFT code", "energy_above_hull_meV_per_atom": 10, "magnetic_order": "antiferromagnetic"}, "notes_on_the_results": {"notes": ["Part of Ga 4p lies far down, among the s bands, which pull its lower mark down to −13.1 eV, and can pull its centre too, which comes out at −6.49 eV, so neither is given as a value.", "The remaining notes are on the crystal's structure and ground state.", "The crystal lies 10 meV per atom above another structure of this formula, one from the Materials Project in space group I-4.", "Without a U, the gap in r²SCAN of a compound with moments on an open d shell can be several times too narrow."]}, "run_times": {"this_property": ["Our DFT code, r²SCAN single point with density of states (14 atoms, 80 k-points, 640-point k-mesh for the density of states, spin-polarised): 37 s on 16 vCPUs (AMD EPYC)."]}}